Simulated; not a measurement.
{"step": "H2* + I* → HI* + H*", "face": "D0₂₃-ZrAl₃(110)", "about": "Part of a network of reactions for the thermal atomic layer deposition of ZrAl3 on itself. The slab was cut from the crystal at rev-vdW-DF2's lattice (a = 4.007, c = 17.296 Å), and is 8.6 Å thick, with its lowest 57% of atoms held and Al outermost. In rev-vdW-DF2 it had the lowest surface energy of 26 endings of 5 low-index faces that aren't polar, each in its smallest cell, at chemical potentials midway between those of the film's equilibria with its two neighbouring solids. In rev-vdW-DF2's tests of this slab with Cl, CO and an adatom, a finer k-mesh than the energies' moved an energy of adsorption by up to 0.03 eV (1.9%), a wider cell (where the site was the same) by 0.01 eV (0.7%), and more held layers by 0.05 eV (3.6%), where the percentages are of those energies' mean size. The film is taken to be this form of the crystal, though it may grow in another, or be amorphous.", "method": "Plane-wave PAW DFT in our DFT code. rev-vdW-DF2 made the structures and vibrations, from starts that learned potentials proposed, and r²SCAN+rVV10, optB88-vdW and RPBE are single points on those structures. optB88-vdW is close kin to rev-vdW-DF2, so their agreement shows little, and RPBE has no dispersion, so it binds large fragments too weakly. A star marks what is adsorbed. Each fragment is alone in its cell on a clean face, where a film that grows is crowded and rough. Energies are electronic, with no zero-point energy unless they say so. The slab is Al66Zr18, with its lowest 48 atoms held, in a cell of 1.47 nm² by 25 Å, with a dipole correction. Its k-mesh is 2×2 shifted for structures and 3×3 shifted for energies, which are extrapolated from a Gaussian smearing of 0.2 eV. Each energy had a search for lower electronic states. rev-vdW-DF2's also tested for a magnet, and the other methods have spin only where it found one. Wavenumbers are with the slab held still, so by the reduced mass the stretch of a bond to one of its atoms is too low, by up to about half where that atom is much the lighter. Reactants and products are each at their lowest found, and apart, from runs that aren't among those timed here. For a metal complex that any cycle doses, a whole silane, H2, O2, O3 and N2O, that is only among the forms in which it lands from the gas. Atoms count as bonded within 1.22 times the sum of their covalent radii plus 0.1 Å, and hollows of different stacking aren't told apart.", "search": "The learned potential PET-MAD began 18 scans and 40 guesses with the bonds half made, and refined the lowest, which it also tried at 24 other places. Another learned potential climbed from 32 copies of the lowest tops. DFT tried 3 of the lowest paths, and a lower one may exist. Moves between sites and conformers are taken to be faster than the step. One calculator jumped between all these structures, which is the likely cause of any warning on its trajectory's energy.", "known_errors": ["Against 15 barriers of small molecules on Ru, Rh, Ir and NiAl, derived from measurements (three are those of functionals that match molecular beams, one of them RPBE), the mean absolute error was 0.41 eV (46% of the mean size) in rev-vdW-DF2, 0.50 (55%) in r²SCAN+rVV10, 0.35 (39%) in optB88-vdW and 0.16 (18%) in RPBE. On average rev-vdW-DF2 put the 7 from the gas 0.56 eV (77%) too low, the 5 splittings on the surface 0.29 eV (31%) too low and the 3 recombinations 0.28 eV (22%) too high. In rev-vdW-DF2, 29 differences between them of over 0.2 eV (0.87 on average) were 58% off, and 86% had the right sign. So rev-vdW-DF2 missed our pass mark (0.2 eV and 25%, with differences under 50% off and 85% right in sign). RPBE met it. Trends between faces are barely tested. No measured case had a halogen, a precursor or a large ligand, or was on Mo or a silicide.", "A random 162 steps were searched again on PET-MAD alone, about three times as hard and from another seed. In rev-vdW-DF2 its top was over 0.1 eV lower (about 14% of a typical barrier) in 24, and that much higher in 11. Only 10 of the lower ones were converged saddles that lead to the products, and those were at most 0.5 eV lower.", "As a test of the program alone, VASP made r²SCAN+rVV10 single points on the same structures for 1099 steps of smaller fragments without spin. Its barriers differed from our DFT code's by a mean 0.004 eV (0.6% of their mean size), and by at most 0.03."], "outcome": "The top is a saddle that was converged on DFT's forces, with a negative curvature along its mode. DFT relaxations from its two sides gave the structures before and after it. Those could stop at 0.05 eV/Å, so either may be a shelf and no true minimum.", "top_above_the_reactants_eV": {"rev-vdW-DF2": 1.56, "r²SCAN+rVV10": 1.64, "optB88-vdW": 1.61, "RPBE": 1.66, "range": "0.10 eV, 6% of their mean size (0.08 eV without RPBE)"}, "reaction_energy_eV": {"rev-vdW-DF2": 1.37, "r²SCAN+rVV10": 1.44, "optB88-vdW": 1.41, "RPBE": 1.44, "range": "0.07 eV, 5% of their mean size (0.07 eV without RPBE)", "signs": "agree"}, "rates": {"about": "By transition-state theory, at kT/h over the highest in free energy of the top and the two sides, with no tunnelling, diffusion or count of equivalent paths. Where two fragments meet, a constant is per site, and is to be multiplied by both coverages. The adsorbate's atoms vibrate harmonically on a rigid slab, with imaginary modes and those under 50 cm⁻¹ raised to that, which understates the entropy of what is loosely bound.", "°C": [200, 300, 400], "forward": {"rev-vdW-DF2_zero_point_change_to_the_top_eV": -0.06, "rev-vdW-DF2_prefactor_over_the_top_at_300_°C_per_s": "3.6e+10", "log10_rate_constant_per_s": {"rev-vdW-DF2": [-5.3, -2.7, -0.8], "r²SCAN+rVV10": [-6.1, -3.3, -1.3], "optB88-vdW": [-5.9, -3.1, -1.2], "RPBE": [-6.3, -3.5, -1.5], "range": [1.0, 0.8, 0.7], "range_without_RPBE": [0.8, 0.6, 0.5]}}, "backward": {"rev-vdW-DF2_zero_point_change_to_the_top_eV": -0.03, "rev-vdW-DF2_prefactor_over_the_top_at_300_°C_per_s": "7.8e+12", "log10_rate_constant_per_s": {"rev-vdW-DF2": [11.1, 11.5, 11.7], "r²SCAN+rVV10": [11.1, 11.5, 11.7], "optB88-vdW": [11.0, 11.4, 11.7], "RPBE": [10.9, 11.3, 11.5], "range": [0.2, 0.2, 0.2], "range_without_RPBE": [0.1, 0.1, 0.0]}}}, "in_rev-vdW-DF2": {"apart": {"H2*": "no bond to the slab", "I*": "I to 2 Al", "H*": "H to 2 Al", "HI*": "no bond to the slab"}, "along_the_path": {"before": {"eV_against_the_top_on_the_structures_mesh": -1.22, "parting_H1–H2_Å": 0.75, "forming_H1–I3_Å": 4.12, "bonded": "I to 2 Al"}, "top": {"eV_against_the_top_on_the_structures_mesh": 0.0, "parting_H1–H2_Å": 1.35, "forming_H1–I3_Å": 1.75, "bonded": "H to 1 Al"}, "after": {"eV_against_the_top_on_the_structures_mesh": -0.08, "parting_H1–H2_Å": 2.13, "forming_H1–I3_Å": 1.64, "bonded": "H to 2 Al"}}, "at_the_top": {"bonds_to_the_slab_Å": {"H2–Al(s)": [1.78]}, "own_bonds_Å": {"H1–I3": 1.75}, "bader_charge_e": -0.81, "bader_charges_e": {"H1": 0.05, "H2": -0.68, "I3": -0.18}, "work_function_eV": {"clean": 4.21, "with_it": 4.31}, "largest_move_of_a_slab_atom_Å": 0.16, "wavenumbers_cm-1": "608i 17 35 52 349 518 672 983 1361", "structure_Å": "H1 0.00 0.00 1.95; H2 0.64 -0.98 1.28; I3 -1.00 1.20 2.74; Al(s) 1.73 -0.35 0.01"}}, "run_times": ["a search for a fragment's poses with the learned potential PET-MAD (86 atoms): 144 s on 16 vCPUs (AMD EPYC).", "a search for a step's saddles with the learned potential PET-MAD (87 atoms): 1,912 s on 16 vCPUs (AMD EPYC).", "rev-vdW-DF2 search for a saddle and its ends in our DFT code, with the learned potential PET-MAD choosing the steps, 2 runs (87 atoms): 435 to 1,598 s each on 16 vCPUs (AMD EPYC).", "rev-vdW-DF2 relaxation of a slab in our DFT code (84 atoms): 34 s on 16 vCPUs (Intel Xeon).", "rev-vdW-DF2 single point on a slab in our DFT code, with a search for lower electronic states, 3 runs (84 to 87 atoms): 63 to 272 s each on 16 vCPUs (AMD EPYC, Intel Xeon).", "r²SCAN+rVV10 single point on a slab in our DFT code, with a search for lower electronic states, 2 runs (84 to 87 atoms): 99 to 385 s each on 16 vCPUs (AMD EPYC, Intel Xeon).", "optB88-vdW single point on a slab in our DFT code, with a search for lower electronic states, 2 runs (84 to 87 atoms): 56 to 86 s each on 16 vCPUs (AMD EPYC, Intel Xeon).", "RPBE single point on a slab in our DFT code, with a search for lower electronic states, 2 runs (84 to 87 atoms): 24 to 31 s each on 16 vCPUs (AMD EPYC).", "searches for saddles and their ends with a learned potential, and not DFT (87 atoms): 15 s on one shared H100.", "rev-vdW-DF2 force constants of an adsorbate by finite differences in our DFT code (87 atoms): 314 s on 16 vCPUs (Intel Xeon)."]}